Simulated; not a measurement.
{"formula": "Fr2Ga2Sb2O7", "space_group": "P-3m1", "property": "Mössbauer parameters", "of": {"nucleus": "121Sb"}, "method": {"name": "r²SCAN", "program": "dft", "known_error": "In our tests its isomer shifts missed 16 measured ones by 0.5 mm/s on average, and its quadrupole couplings missed 83 measured ones of various elements, three of them Sb's, by 10% in the median."}, "notes": ["The parameters are for atoms at rest. Velocities are for the γ ray of 37.13 keV. The coupling is eQVzz, for the ground level's tabulated quadrupole moment Q of −543 mb (Stone, IAEA, INDC(NDS)-0833, 2021).", "The isomer shift is against InSb, from the density at the nucleus by a straight line that is fitted to the measured shifts of 16 sites. In our tests that line put InSb itself at +0.47 mm/s, and not at zero. How well it ranks similar crystals hasn't been tested.", "Spin–orbit coupling is left out, which can move the gradients at and beside Sb. In our tests it moved some heavy elements' by next to nothing, and Bi's in Bi₂Se₃ by over half.", "The remaining notes are on the crystal's structure and ground state.", "Nearly all the compounds of Fr from which the hull is built are copies of like elements' compounds, so a missing competing phase is likelier than usual.", "The gap in r²SCAN is typically 20 to 30% too narrow, by our tests."], "values": {"sites": {"Sb": {"isomer_shift_mm_per_s": -1.23, "quadrupole_coupling_mm_per_s": 13.99, "Vzz_1e21_V_per_m2": -31.9, "asymmetry": 0, "Vzz_axis": "along c"}}}, "structure": {"cell": {"a": 5.831, "c": 9.407}, "sites": [["Fr", "2d", "1/3", "2/3", 0.3992], ["Ga", "2c", 0, 0, 0.1893], ["Sb", "2d", "1/3", "2/3", 0.8507], ["O", "1a", 0, 0, 0], ["O", "6i", 0.1708, 0.8292, 0.7369]], "relaxed_in": "r²SCAN", "starting_structure": "a guess, made by putting other elements into another crystal's structure, with its cell estimated from like compounds, by learned potentials and a fit to DFT's volumes"}, "ground_state": {"method": "r²SCAN", "program": "dft", "energy_above_hull_meV_per_atom": 0, "magnetic_order": "none"}, "notes_on_the_results": {"notes": ["By Löwdin's projections, Sb's valence shell holds 1.59 s and 1.99 p electrons, of which the p orbital along the axis of Vzz holds 0.91 electrons, and the two across it 0.54 each on average. These counts move charge from anions to cations, so they compare only between sites with like neighbours, and to about 0.03 electron. In our tests such counts followed large changes of a gradient, but not always those of about 10%. In a few test crystals an s electron was worth about −19 mm/s of shift, and a p electron +1."]}, "run_times": {"this_property": ["r²SCAN single point with electric field gradients (13 atoms, 196 k-points): 32 s on 4 vCPUs (Intel Xeon).", "r²SCAN single point (13 atoms, 196 k-points): 43 s on 4 vCPUs (Intel Xeon).", "Together these used 5.0 vCPU-minutes."]}}